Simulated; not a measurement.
{"formula": "Ca2CrVO7", "space_group": "Cm", "property": "infrared spectrum", "method": {"name": "r²SCAN+U (U = 1 eV on Cr and 1 eV on V), from the harmonic vibrations at Γ and the Born charges, with those charges from Berry phases, and with the electronic permittivity in HSE06", "program": "dft", "known_error": "In our tests of r²SCAN on 200 measured infrared and Raman lines of 41 crystals, half of the frequencies were within 1.6% and nine in ten within 7%, soft ones worst, but no intensity was compared with a measurement; none of those tests was on a magnet."}, "notes": ["In our tests HSE06's electronic permittivity was 5% below the measured one in MnO, and 7 to 25% below PBEsol+U's in four oxides.", "By symmetry, the optical modes are 17A′ + 13A″, seen in both Raman and infrared spectra.", "Only a few kinds of bond are examined in naming a mode's motion, so it may also stretch others.", "The lines are at their harmonic, transverse frequencies. Stability away from Γ wasn't calculated. Intensities are areas, averaged over directions and for a mole of the formula as it's written. A relative one has the largest as 100. Brackets give the direction of the field that is absorbed. Only the main shares of the kinetic energy are given.", "The remaining notes are on the crystal's structure and ground state.", "r²SCAN+U can choose the wrong magnetic order, or give one to a crystal that really has none."], "caution": "The crystal's structure or ground state is in some doubt; see the notes after the results.", "structure": {"cell": {"a": 7.193, "b": 9.232, "c": 4.946, "beta": 101.7}, "sites": [["Ca", "4b", 0, 0.1969, 0], ["Cr", "2a", 0.2704, 0, 0.5884], ["V", "2a", 0.7221, 0, 0.4153], ["O", "2a", 0.1197, 0, 0.2867], ["O", "2a", 0.4969, 0, 0.5042], ["O", "2a", 0.8853, 0, 0.7145], ["O", "4b", 0.2418, 0.3495, 0.226], ["O", "4b", 0.2611, 0.1479, 0.7846]], "relaxed_in": "r²SCAN+U (U = 1 eV on Cr and 1 eV on V)", "starting_structure": "a calculated one from the Open Quantum Materials Database"}, "values": {"infrared_active_lines": 30, "strongest_line_cm-1": 761, "its_intensity_km_per_mol": 2768, "total_intensity_km_per_mol": 10765, "highest_polar_longitudinal_frequency_cm-1": 991, "lines": [{"frequency_cm-1": 108, "symmetry": "A″ (∥ b)", "relative_intensity": 3, "raman_active": true, "kinetic_energy": "O 80%, Ca 16%"}, {"frequency_cm-1": 120, "symmetry": "A″ (∥ b)", "relative_intensity": 0, "raman_active": true, "kinetic_energy": "O 44%, Ca 29%, Cr 16%"}, {"frequency_cm-1": 121, "symmetry": "A′ (⊥ b)", "relative_intensity": 2, "raman_active": true, "kinetic_energy": "O 93%"}, {"frequency_cm-1": 130, "symmetry": "A″ (∥ b)", "relative_intensity": 0, "raman_active": true, "kinetic_energy": "O 55%, Ca 44%"}, {"frequency_cm-1": 148, "symmetry": "A′ (⊥ b)", "relative_intensity": 0, "raman_active": true, "kinetic_energy": "O 45%, Ca 25%, Cr 15%"}, {"frequency_cm-1": 157, "symmetry": "A″ (∥ b)", "relative_intensity": 2, "raman_active": true, "kinetic_energy": "O 90%"}, {"frequency_cm-1": 193, "symmetry": "A″ (∥ b)", "relative_intensity": 0, "raman_active": true, "kinetic_energy": "Ca 61%, O 28%"}, {"frequency_cm-1": 200, "symmetry": "A′ (⊥ b)", "relative_intensity": 11, "raman_active": true, "kinetic_energy": "Ca 65%"}, {"frequency_cm-1": 235, "symmetry": "A′ (⊥ b)", "relative_intensity": 14, "raman_active": true, "kinetic_energy": "Ca 55%, O 30%"}, {"frequency_cm-1": 245, "symmetry": "A′ (⊥ b)", "relative_intensity": 1, "raman_active": true, "kinetic_energy": "Ca 60%, O 28%"}, {"frequency_cm-1": 277, "symmetry": "A′ (⊥ b)", "relative_intensity": 2, "raman_active": true, "kinetic_energy": "O 76%"}, {"frequency_cm-1": 278, "symmetry": "A″ (∥ b)", "relative_intensity": 9, "raman_active": true, "kinetic_energy": "Ca 47%, O 36%, V 15%"}, {"frequency_cm-1": 281, "symmetry": "A″ (∥ b)", "relative_intensity": 6, "raman_active": true, "kinetic_energy": "Ca 47%, O 40%"}, {"frequency_cm-1": 314, "symmetry": "A′ (⊥ b)", "relative_intensity": 14, "raman_active": true, "kinetic_energy": "O 84%"}, {"frequency_cm-1": 316, "symmetry": "A′ (⊥ b)", "relative_intensity": 2, "raman_active": true, "kinetic_energy": "O 73%"}, {"frequency_cm-1": 324, "symmetry": "A″ (∥ b)", "relative_intensity": 1, "raman_active": true, "kinetic_energy": "O 89%"}, {"frequency_cm-1": 326, "symmetry": "A″ (∥ b)", "relative_intensity": 7, "raman_active": true, "kinetic_energy": "O 77%"}, {"frequency_cm-1": 339, "symmetry": "A′ (⊥ b)", "relative_intensity": 2, "raman_active": true, "kinetic_energy": "O 77%"}, {"frequency_cm-1": 362, "symmetry": "A″ (∥ b)", "relative_intensity": 0, "raman_active": true, "kinetic_energy": "O 88%"}, {"frequency_cm-1": 368, "symmetry": "A′ (⊥ b)", "relative_intensity": 0, "raman_active": true, "kinetic_energy": "O 82%"}, {"frequency_cm-1": 385, "symmetry": "A′ (⊥ b)", "relative_intensity": 19, "raman_active": true, "kinetic_energy": "O 85%"}, {"frequency_cm-1": 425, "symmetry": "A″ (∥ b)", "relative_intensity": 0, "raman_active": true, "kinetic_energy": "O 97%"}, {"frequency_cm-1": 481, "symmetry": "A′ (⊥ b)", "relative_intensity": 0, "raman_active": true, "kinetic_energy": "O 37%, V 34%, Cr 30%"}, {"frequency_cm-1": 740, "symmetry": "A″ (∥ b)", "relative_intensity": 74, "raman_active": true, "kinetic_energy": "O 73%, Cr 24%", "motion": "stretches Cr–O"}, {"frequency_cm-1": 761, "symmetry": "A′ (⊥ b)", "relative_intensity": 100, "raman_active": true, "kinetic_energy": "O 83%", "motion": "stretches V–O and Cr–O"}, {"frequency_cm-1": 828, "symmetry": "A′ (⊥ b)", "relative_intensity": 64, "raman_active": true, "kinetic_energy": "O 65%, V 32%", "motion": "stretches V–O"}, {"frequency_cm-1": 838, "symmetry": "A″ (∥ b)", "relative_intensity": 20, "raman_active": true, "kinetic_energy": "O 66%, V 32%", "motion": "stretches V–O"}, {"frequency_cm-1": 870, "symmetry": "A′ (⊥ b)", "relative_intensity": 17, "raman_active": true, "kinetic_energy": "O 70%, Cr 28%", "motion": "stretches Cr–O"}, {"frequency_cm-1": 898, "symmetry": "A′ (⊥ b)", "relative_intensity": 0, "raman_active": true, "kinetic_energy": "O 89%"}, {"frequency_cm-1": 923, "symmetry": "A′ (⊥ b)", "relative_intensity": 17, "raman_active": true, "kinetic_energy": "O 94%", "motion": "stretches Cr–O and V–O"}]}, "ground_state": {"method": "r²SCAN+U", "program": "dft", "energy_above_hull_meV_per_atom": 53, "magnetic_order": "ferromagnetic", "kind_of_order_is_decided_in_this_method": false}, "notes_on_the_results": {"notes": ["The Born charges, as means over directions and each element's atoms, are 2.78 for Ca, 4.16 for Cr, 4.13 for V and −1.98 for O. A line's dipole needn't follow from the mean Born charges, since their principal values run from 3.22 to 4.77 for Cr and from −5.36 to −0.50 for O.", "The remaining notes are on the crystal's structure and ground state.", "The magnetic order is undecided, since the lowest states are too close to rank with confidence.", "The gap depends on the order: in r²SCAN+U and on the same k-points, another state, with opposed spins and no net moment, has a gap that is 0.23 eV wider.", "In our tests on oxides of tetravalent or pentavalent Cr, so narrow a gap in r²SCAN with a U was typically a quarter of HSE06's. So it may be several times too narrow, though the only one that we could set against measurement was too wide."]}, "run_times": {"this_property": ["r²SCAN+U finite-difference Γ-point phonons with their ground state (11 atoms, 256 k-points, spin-polarised): 29 min on 16 vCPUs (Intel Xeon).", "r²SCAN+U single point with Berry-phase polarisation, 39 runs (11 atoms, 392 k-points, spin-polarised): 14 s to 2.2 min each on 16 vCPUs, summing to 29 min.", "HSE06 single point (11 atoms, 48 k-points, spin-polarised): 4.4 min on 16 vCPUs (Intel Xeon).", "HSE06 DFPT permittivity and Born charges with their ground state (11 atoms, 48 k-points, further k-points of its own for the field's response, spin-polarised): 4.6 min on 32 vCPUs (Intel Xeon).", "Together these used 19 vCPU-hours."]}}